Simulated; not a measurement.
{"formula": "RbNaMoO4", "space_group": "P2_1/m", "property": "refractive index and optical absorption", "method": {"name": "r²SCAN by independent particles, moved to HSE06's gap, without excitons, local fields, phonons or spin–orbit coupling", "program": "dft", "known_error": "In our tests on 54 crystals with direct gaps over 1.2 eV, it missed the refractive index measured below the gap by 3% on average, while Abbe numbers were about a quarter too high, and absorption near the edge was often only half the measured."}, "notes": ["The onsets share the error of HSE06's gap. In our tests on 35 oxides of early transition metals to which it gave over 4 eV, HSE06's gap was always wider than the measured one, mostly an edge of absorption, by 1.0 eV on average.", "The remaining notes are on the crystal's structure and ground state.", "In a wide-gap oxide of Ti, V, Nb, Ta, Mo or W, the gap in r²SCAN is typically 0 to 15% below the measured edge of absorption, by our tests."], "values": {"refractive_index_at_long_wavelengths": 1.71, "electronic_permittivity": 2.93, "refractive_index_at_589_nm": 1.74, "refractive_index_at_589_nm_by_polarisation": {"along b": 1.72, "at 5° from c": 1.74, "nearly perpendicular to the bc plane": 1.77}, "birefringence_at_long_wavelengths": 0.052, "birefringence_at_589_nm": 0.056, "abbe_number": 34, "onset_of_direct_absorption_at_1_per_μm_eV": 6.12, "onset_above_band_gap_eV": 0.08, "onset_of_direct_absorption_at_10_per_μm_eV": 6.18, "direct_absorption_at_589_nm_per_μm": 0, "efficiency_of_an_ideal_solar_cell_0.5_μm_thick_by_direct_absorption_percent": 0.0}, "structure": {"cell": {"a": 6.077, "b": 6.172, "c": 7.407, "beta": 106.78}, "sites": [["Rb", "2e", 0.2222, 0.25, 0.4451], ["Na", "2e", 0.3092, 0.25, 0.9691], ["Mo", "2e", 0.7659, 0.25, 0.8419], ["O", "2e", 0.9349, 0.25, 0.6828], ["O", "2e", 0.9541, 0.25, 0.0722], ["O", "4f", 0.4212, 0.5231, 0.1954]], "relaxed_in": "r²SCAN", "starting_structure": "a calculated one from the Alexandria database"}, "ground_state": {"method": "r²SCAN", "program": "dft", "energy_above_hull_meV_per_atom": 57, "magnetic_order": "none"}, "notes_on_the_results": {"notes": ["Every transition is moved up by 1.10 eV, which makes the least direct gap 6.04 eV, as in HSE06. That is also its band gap, to within 0.02 eV.", "The transition across r²SCAN's least direct gap, at Γ, is forbidden or nearly so: its Kane energy 2|p|²/m is under 0.01 eV. The first transition at that point whose mean Kane energy is 1 eV or more lies 0.23 eV higher.", "The polarisations' onsets lie close together: their spread, from where one reaches 1 per μm to where all do, is 0.08 eV.", "Up to 13 eV, the mean ε₂, smoothed by 0.1 eV, has peaks of 7.6 at 6.4 eV, 6.3 at 9.3 eV and 3.8 at 11.0 eV."]}, "run_times": {"this_property": ["HSE06 single point with band energies (14 atoms, 3×3×3 k-mesh, bands at 10 k-points): 23 s on 16 vCPUs (Intel Xeon).", "r²SCAN single point with independent-particle optics (14 atoms, 60 k-points, 119 bands, k·p interpolation between the k-points): 96 s on 4 vCPUs (Intel Xeon).", "r²SCAN single point with independent-particle optics (14 atoms, 60 k-points, 1 k-point for the optics, 42 empty bands): 40 s on 4 vCPUs (Intel Xeon).", "Together these used 15 vCPU-minutes."]}}